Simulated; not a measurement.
{"material": "amorphous SiO₂/largely crystalline HfO₂ with an oxide layer of 75% In and 25% Ho", "family": "dipole layers between amorphous silica and largely crystalline hafnia", "design": {"dopant": "Ho", "codopant": "In", "share": 75}, "added_cations_1e14_per_cm2": {"Ho": 1.81, "In": 5.44}, "method": "Learned potentials made this structure. NEP89 quenched the two films, and PET-MAD relaxed them, and then, with every mass set to 25 u, melted the middle of the stack at 5000 K, held it at 3200 K for 4.5 ps, cooled it to 1400 K in 9 ps and then to 100 K, and relaxed it. r²SCAN in our DFT code at 500 eV (PAW, Γ point, dipole correction) then relaxed it for up to 12 steps, towards 0.12 eV/Å. Atoms tagged 0 stayed where the potentials put them, and those tagged 2 moved as one body. The undoped stacks' and crystalline oxides' values were calculated beforehand in our DFT code, with the same PAW files. A threshold shift is the vacuum step of a blank, which is the same stack with a layer of HfO₂, less this stack's. The learned potential is poor for open 4f shells, so it melted Y in place of Ho, and only the DFT relaxation tells the two apart. There Ho is trivalent, with its 4f electrons held in the core, so their levels are left out of the gap.", "check_against_measurements": "This method missed its check: for six elements, differences between mean shifts were 0.32 V off, where 0.25 was allowed and predicting no change gives 0.44. That supports a large change's direction, and not its size. The other quantities are unchecked. No measured shift was compared for Ho. No measured shift was compared for In.", "limits": "There is no silicon channel, gate metal or fixed charge, and the layer was put at the interface by hand. The potentials have no explicit long-range electrostatics. PET-MAD's energies favour large dipoles more than r²SCAN's do, so it probably exaggerates differences between layers. The slab's free faces can set its gap. The melt's height is fixed by an assumed volume for each oxide, which the added thickness mostly repeats.", "note": "This is one small glass. Its step scatters from glass to glass by 0.6 to 1.2 V, depending on the layer, so only the mean of many is a prediction. A state's shares are as our DFT code divides it among the atoms, and another division would give other shares.", "caution": "Some of these results are doubtful; see the notes after them.", "zero_of_the_shifts": "The blank only adds HfO₂ to HfO₂, which should shift nothing, yet its vacuum step lies 0.26 ± 0.05 V from that of the stack with no layer, for an unknown cause. So the zero of these shifts is unsure by about that much, and those from the blank were mostly more negative than the measured ones. This layer's mean shift is negative from the blank and positive from the stack with no layer, so the calculation doesn't show which way it moves a threshold.", "threshold_shift_of_all_cells_V": {"mean": -0.193, "standard_error": 0.067, "cells": 126, "mean_from_the_stack_with_no_layer": 0.059}, "r2SCAN": {"vacuum_step_hafnia_less_silica_eV": -0.635, "slab_gap_eV": 3.052, "highest_filled_state_shares": {"O": 0.96, "Si": 0.0, "Hf": 0.04, "In": 0.0, "Ho": 0.0}, "lowest_empty_state_shares": {"O": 0.55, "Si": 0.02, "Hf": 0.1, "In": 0.31, "Ho": 0.01}, "threshold_shift_V": -0.132, "largest_force_left_eV_per_angstrom": 0.06, "dopants": {"Ho": {"effective_coordination_number": 4.17, "oxygen_bond_angstrom": 2.179, "share_of_its_oxygens_on_Si": 0.7, "share_of_its_oxygens_on_Hf": 0.3}, "In": {"effective_coordination_number": 4.73, "oxygen_bond_angstrom": 2.129, "share_of_its_oxygens_on_Si": 0.32, "share_of_its_oxygens_on_Hf": 0.73}}, "Si_O_Si_bridges": 42, "oxygens_on_one_Si": 12, "O_O_bonds": 0}, "structure_from_the_learned_potentials": {"cell_angstrom": [10.5, 10.5, 29.0], "elements": "O Si Si O O Si Si O O Si O O O O O O Si Si O O O O O Si O O O O O Si O O Si Si Si O O O O O Si O Si O O Si O Si O O O O O O Si Si Si O Si O Si O O O O O Si Si Si O O O O O Hf O O O O O Hf O Hf O Hf O O O O Hf O O O O O Hf O Hf Hf O Hf O O Hf Hf O O O O Hf O O Hf O O Hf Hf O Hf Hf O Hf Hf O O O Hf O O O O Hf O Hf O O Hf Hf O O O O O O O In O O O O In Ho O O O In In O O O In O In Ho", "tags": "10001001011011011111001100001111101001110010110010011001110010110010011122221221212122121122222112222121121211221221121211111121211221122211111111111111111111111111", "positions_angstrom": [[0.172, 7.966, 11.772], [0.858, 0.258, 6.583], [0.683, 7.931, 6.235], [0.767, 7.976, 7.865], [4.221, 1.502, 12.881], [5.648, 7.048, 6.49], [1.409, 3.101, 6.648], [1.34, 3.204, 18.76], [6.904, 7.275, 5.437], [3.388, 0.908, 11.665], [2.676, 7.845, 12.574], [8.52, 2.298, 8.11], [5.855, 3.799, 14.695], [7.357, 1.929, 13.188], [2.857, 6.079, 7.955], [4.399, 10.099, 11.231], [9.32, 8.91, 15.119], [7.337, 3.236, 14.209], [0.573, 6.071, 13.693], [1.995, 8.963, 10.133], [10.346, 3.455, 6.39], [1.143, 9.414, 5.701], [3.236, 1.709, 10.24], [7.904, 1.077, 11.901], [4.306, 6.373, 5.834], [8.108, 4.556, 6.889], [7.948, 8.412, 7.522], [8.141, 2.042, 5.637], [5.852, 7.956, 11.702], [7.931, 2.858, 9.579], [8.686, 3.742, 10.792], [1.829, 6.451, 10.443], [5.306, 6.37, 11.514], [8.178, 8.204, 5.901], [5.868, 9.479, 11.092], [1.36, 10.481, 8.106], [1.685, 6.778, 5.707], [2.914, 4.218, 9.972], [6.524, 9.264, 9.577], [8.744, 3.36, 18.792], [8.206, 0.493, 6.191], [6.148, 6.028, 7.638], [10.042, 6.992, 12.949], [6.993, 0.261, 7.286], [0.157, 2.434, 13.362], [1.745, 7.851, 11.287], [1.627, 2.932, 8.235], [8.802, 3.104, 6.714], [9.926, 9.334, 9.549], [5.395, 8.51, 7.219], [6.852, 3.969, 9.14], [7.366, 1.617, 10.441], [4.433, 6.329, 10.147], [9.749, 0.4, 6.705], [2.838, 5.842, 6.361], [2.124, 2.814, 9.78], [8.087, 4.878, 11.798], [6.638, 5.466, 11.356], [6.639, 9.308, 7.954], [1.596, 1.596, 6.015], [0.473, 1.614, 12.051], [2.412, 4.269, 6.075], [4.575, 6.097, 12.899], [8.181, 2.885, 15.561], [9.667, 7.594, 5.712], [8.064, 9.692, 5.196], [3.009, 5.766, 9.557], [0.899, 9.18, 8.956], [7.376, 5.182, 8.206], [8.36, 6.124, 9.055], [2.469, 1.516, 15.598], [0.826, 2.56, 10.73], [4.702, 6.507, 21.993], [4.372, 8.256, 23.804], [3.223, 10.007, 23.378], [7.18, 4.757, 23.757], [0.068, 4.406, 16.424], [9.625, 8.26, 23.801], [7.223, 10.01, 21.798], [9.505, 0.844, 11.791], [0.559, 1.257, 22.271], [3.069, 9.999, 17.616], [5.816, 4.756, 22.279], [9.652, 5.938, 18.431], [3.226, 3.006, 23.375], [1.928, 4.762, 23.754], [8.047, 4.407, 13.339], [7.229, 6.501, 21.796], [3.105, 5.095, 19.591], [10.125, 1.838, 18.567], [4.699, 3.007, 21.984], [4.698, 10.01, 21.993], [9.95, 6.51, 21.988], [1.927, 1.257, 23.744], [9.624, 4.762, 23.804], [7.151, 9.844, 19.658], [3.598, 4.267, 16.809], [8.479, 6.507, 23.381], [5.814, 1.259, 22.282], [9.622, 1.253, 23.799], [8.478, 3.008, 23.386], [4.974, 6.65, 17.833], [1.974, 3.011, 21.791], [6.64, 3.214, 19.476], [5.283, 5.109, 16.424], [7.229, 3.008, 21.799], [0.115, 1.537, 16.684], [9.95, 3.011, 21.995], [0.533, 0.983, 20.115], [1.983, 9.838, 19.575], [9.944, 10.007, 21.983], [7.183, 8.257, 23.749], [2.983, 3.04, 19.868], [1.974, 10.004, 21.79], [1.978, 6.507, 21.791], [8.683, 4.748, 17.226], [4.47, 6.62, 19.789], [4.368, 1.262, 23.803], [3.482, 8.003, 17.04], [3.226, 6.506, 23.379], [7.311, 6.196, 16.438], [1.5, 10.413, 16.172], [7.129, 8.176, 16.888], [8.341, 0.765, 18.374], [8.272, 8.45, 18.692], [1.651, 7.068, 17.429], [0.565, 4.761, 22.276], [0.575, 8.353, 20.129], [1.931, 8.259, 23.748], [6.267, 1.221, 20.112], [3.274, 8.148, 19.298], [8.477, 10.006, 23.38], [7.18, 1.261, 23.758], [10.254, 7.828, 18.355], [9.362, 7.951, 16.423], [4.37, 4.753, 23.798], [0.563, 8.261, 22.273], [5.812, 8.258, 22.279], [6.642, 4.059, 17.598], [6.098, 9.807, 17.964], [5.836, 4.879, 20.202], [5.877, 8.251, 20.213], [5.438, 1.403, 16.181], [0.058, 9.858, 14.882], [2.74, 8.964, 15.346], [2.617, 5.761, 13.779], [7.892, 9.681, 15.524], [5.413, 8.432, 15.887], [9.023, 6.221, 11.869], [3.197, 0.996, 19.734], [7.469, 1.06, 16.468], [8.671, 7.849, 10.177], [7.093, 10.133, 11.948], [4.723, 2.829, 18.864], [2.588, 3.804, 14.198], [0.879, 2.953, 15.162], [4.605, 0.868, 18.048], [9.056, 7.942, 13.82], [1.811, 0.61, 12.118], [0.63, 9.747, 17.96], [4.124, 2.428, 14.736], [3.812, 6.538, 15.376], [1.769, 4.997, 17.67], [4.338, 8.28, 14.027]]}, "structure_after_r2SCAN": {"cell_angstrom": [10.5, 10.5, 29.0], "elements": "O Si Si O O Si Si O O Si O O O O O O Si Si O O O O O Si O O O O O Si O O Si Si Si O O O O O Si O Si O O Si O Si O O O O O O Si Si Si O Si O Si O O O O O Si Si Si O O O O O Hf O O O O O Hf O Hf O Hf O O O O Hf O O O O O Hf O Hf Hf O Hf O O Hf Hf O O O O Hf O O Hf O O Hf Hf O Hf Hf O Hf Hf O O O Hf O O O O Hf O Hf O O Hf Hf O O O O O O O In O O O O In Ho O O O In In O O O In O In Ho", "tags": "10001001011011011111001100001111101001110010110010011001110010110010011122221221212122121122222112222121121211221221121211111121211221122211111111111111111111111111", "positions_angstrom": [[0.268, 7.89, 11.701], [0.858, 0.258, 6.583], [0.683, 7.931, 6.235], [0.767, 7.976, 7.865], [4.323, 1.508, 12.75], [5.648, 7.048, 6.49], [1.409, 3.101, 6.648], [1.581, 2.86, 18.536], [6.904, 7.275, 5.437], [3.467, 0.858, 11.59], [2.802, 7.782, 12.489], [8.52, 2.298, 8.11], [6.051, 3.616, 14.554], [7.502, 1.772, 13.082], [2.857, 6.079, 7.955], [4.461, 10.033, 11.183], [9.499, 8.705, 14.938], [7.53, 3.072, 14.082], [0.688, 5.961, 13.593], [2.039, 8.916, 10.076], [10.346, 3.455, 6.39], [1.143, 9.414, 5.701], [3.299, 1.634, 10.148], [7.997, 0.945, 11.776], [4.306, 6.373, 5.834], [8.108, 4.556, 6.889], [7.948, 8.412, 7.522], [8.141, 2.042, 5.637], [5.866, 7.86, 11.686], [7.908, 2.818, 9.55], [8.745, 3.646, 10.713], [1.923, 6.382, 10.422], [5.382, 6.256, 11.426], [8.178, 8.204, 5.901], [5.909, 9.386, 11.074], [1.36, 10.481, 8.106], [1.685, 6.778, 5.707], [3.02, 4.155, 9.924], [6.544, 9.177, 9.562], [8.966, 3.051, 18.589], [8.206, 0.493, 6.191], [6.148, 6.028, 7.638], [10.159, 6.854, 12.824], [6.993, 0.261, 7.286], [0.119, 2.264, 13.259], [1.845, 7.798, 11.234], [1.627, 2.932, 8.235], [8.802, 3.104, 6.714], [9.929, 9.301, 9.552], [5.395, 8.51, 7.219], [6.852, 3.969, 9.14], [7.362, 1.545, 10.379], [4.542, 6.252, 10.045], [9.749, 0.4, 6.705], [2.838, 5.842, 6.361], [2.198, 2.768, 9.743], [8.199, 4.792, 11.723], [6.762, 5.433, 11.326], [6.639, 9.308, 7.954], [1.596, 1.596, 6.015], [0.532, 1.502, 11.94], [2.412, 4.269, 6.075], [4.611, 5.894, 12.76], [8.398, 2.703, 15.41], [9.667, 7.594, 5.712], [8.064, 9.692, 5.196], [3.084, 5.707, 9.525], [0.899, 9.18, 8.956], [7.376, 5.182, 8.206], [8.362, 6.129, 9.04], [2.638, 1.231, 15.392], [0.911, 2.52, 10.697], [4.969, 6.17, 21.777], [4.639, 7.919, 23.588], [3.49, 9.67, 23.162], [7.448, 4.42, 23.541], [0.287, 4.132, 16.27], [9.892, 7.923, 23.585], [7.49, 9.673, 21.582], [9.588, 0.724, 11.595], [0.826, 0.92, 22.055], [3.282, 9.718, 17.435], [6.083, 4.419, 22.063], [9.841, 5.658, 18.261], [3.493, 2.669, 23.159], [2.195, 4.425, 23.538], [8.205, 4.288, 13.247], [7.496, 6.164, 21.58], [3.33, 4.76, 19.333], [10.335, 1.533, 18.377], [4.966, 2.67, 21.769], [4.965, 9.672, 21.777], [10.218, 6.173, 21.772], [2.194, 0.92, 23.528], [9.891, 4.425, 23.588], [7.369, 9.511, 19.46], [3.86, 3.868, 16.512], [8.746, 6.17, 23.165], [6.081, 0.922, 22.066], [9.889, 0.916, 23.583], [8.745, 2.671, 23.17], [5.153, 6.321, 17.67], [2.241, 2.674, 21.575], [6.874, 2.892, 19.279], [5.54, 4.839, 16.276], [7.496, 2.67, 21.584], [0.276, 1.218, 16.492], [10.217, 2.674, 21.78], [0.762, 0.656, 19.902], [2.201, 9.535, 19.373], [10.211, 9.67, 21.767], [7.45, 7.92, 23.534], [3.218, 2.702, 19.66], [2.241, 9.667, 21.574], [2.245, 6.169, 21.575], [8.903, 4.473, 17.049], [4.671, 6.295, 19.619], [4.635, 0.924, 23.587], [3.685, 7.702, 16.899], [3.493, 6.169, 23.163], [7.528, 5.92, 16.259], [1.709, 10.113, 15.97], [7.363, 7.916, 16.689], [8.544, 0.471, 18.175], [8.507, 8.157, 18.485], [1.873, 6.727, 17.238], [0.832, 4.424, 22.06], [0.818, 8.029, 19.911], [2.198, 7.922, 23.532], [6.49, 0.889, 19.905], [3.498, 7.842, 19.102], [8.744, 9.669, 23.164], [7.447, 0.924, 23.542], [10.484, 7.518, 18.147], [9.58, 7.698, 16.203], [4.638, 4.416, 23.582], [0.83, 7.924, 22.057], [6.079, 7.921, 22.063], [6.864, 3.774, 17.42], [6.304, 9.483, 17.775], [6.062, 4.553, 19.992], [6.108, 7.914, 19.995], [5.65, 1.152, 15.993], [0.27, 9.59, 14.646], [2.932, 8.657, 15.203], [2.695, 5.54, 13.703], [8.101, 9.485, 15.372], [5.638, 8.102, 15.714], [9.188, 6.085, 11.72], [3.436, 0.682, 19.552], [7.684, 0.859, 16.288], [8.703, 7.812, 10.2], [7.204, 9.992, 11.86], [4.962, 2.517, 18.66], [2.646, 3.573, 14.014], [1.008, 2.643, 15.006], [4.845, 0.552, 17.855], [9.103, 7.76, 13.654], [1.892, 0.54, 12.035], [0.852, 9.431, 17.747], [4.259, 2.31, 14.677], [3.979, 6.254, 15.245], [2.053, 4.648, 17.432], [4.502, 7.969, 13.908]]}, "notes_on_the_results": {"known_limit": "Where our DFT code holds a lanthanide's 4f shell in the core, it uses pslibrary's PAW files with an added f projector. That projector was set by agreement with VASP, so a repeat in VASP isn't wholly independent. "}, "run_times": ["melt and quench of 2 cells with the learned potential PET-MAD, 64 runs (164 atoms): 1,989 to 6,169 s each on 4 vCPUs (AMD EPYC, Intel Xeon).", "r²SCAN relaxation in our DFT code, 128 runs (164 atoms): 141 to 1,187 s each on 16 vCPUs (AMD EPYC, Intel Xeon).", "HSE06 single point in our DFT code, 4 runs (164 atoms): 423 to 1,317 s each on 16 vCPUs (AMD EPYC, Intel Xeon)."]}